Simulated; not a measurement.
{"material": "amorphous Si₇₅Ti₂₅ oxide", "nominal_atomic_percent": {"O": 66.67, "Si": 25.0, "Ti": 8.33}, "how_its_cells_were_made": "The learned potential PET-MAD-S 1.6 cooled 6 melts of about 100 atoms (starting temperature 3900 to 4300 K) at 85 to 95 K/ps, with its pressure corrected to DFT's, to 45% of their starting temperature, and then to 300 K in a few ps. VASP, in r²SCAN+rVV10 without spin, then relaxed each glass's atoms and volume at 0 K. Springs kept the hot anions from pairing. So fast a quench leaves more disorder than a real glass has, and the composition may really crystallise or unmix.", "cell": "Number 2 of 6. One cell's values scatter about the glass's.", "atoms_in_the_cell": {"O": 68, "Si": 25, "Ti": 9}, "structure": {"method": "A learned potential's quench, last relaxed in r²SCAN+rVV10 by our DFT code.", "cubic_cell_side_angstrom": 11.278, "positions_angstrom": {"O": [[3.79, 0.16, 6.44], [1.44, 5.08, 1.09], [2.39, 9.66, 10.41], [7.44, 9.88, 1.19], [4.12, 2.59, 9.19], [9.63, 6.97, 1.22], [3.65, 7.46, 9.63], [2.4, 4.06, 3.3], [0.02, 2.38, 4.67], [4.26, 1.2, 0.23], [6.67, 7.13, 0.89], [9.76, 7.57, 7.61], [2.22, 5.22, 9.89], [2.41, 7.69, 5.37], [7.86, 4.51, 0.5], [7.04, 4.52, 5.31], [11.08, 5.27, 8.37], [6.47, 1.93, 5.03], [9.19, 6.38, 5.26], [9.0, 2.49, 3.41], [0.32, 7.57, 10.51], [5.98, 7.14, 5.14], [1.4, 7.66, 7.82], [1.26, 6.38, 3.37], [9.58, 9.22, 11.07], [2.88, 2.35, 5.24], [0.42, 10.46, 8.82], [1.6, 9.91, 6.53], [5.4, 11.2, 2.22], [7.41, 5.72, 3.08], [5.52, 3.28, 7.12], [2.41, 2.92, 11.2], [4.61, 6.12, 2.88], [2.78, 11.07, 1.82], [7.01, 8.51, 8.66], [3.96, 2.02, 2.79], [10.81, 2.67, 8.1], [11.17, 8.2, 4.7], [6.47, 3.45, 9.63], [8.97, 4.0, 9.43], [9.1, 1.11, 5.93], [7.09, 5.94, 9.78], [0.56, 0.8, 6.69], [4.56, 5.13, 8.68], [0.15, 10.58, 2.2], [10.23, 9.86, 6.62], [9.36, 0.33, 0.68], [3.82, 8.92, 7.31], [5.11, 9.58, 10.26], [9.39, 3.85, 6.14], [11.11, 1.85, 1.97], [1.83, 11.27, 4.17], [7.57, 10.69, 10.04], [0.06, 3.8, 10.49], [8.06, 8.82, 5.29], [7.8, 5.71, 7.36], [4.41, 5.57, 0.03], [2.45, 0.8, 9.53], [5.74, 10.71, 8.05], [4.8, 3.91, 4.53], [11.02, 4.27, 2.91], [7.72, 11.12, 3.48], [9.41, 6.88, 9.89], [6.29, 8.92, 3.28], [5.63, 9.76, 5.61], [3.89, 8.26, 0.83], [1.91, 8.87, 3.09], [0.57, 0.29, 11.16]], "Si": [[6.69, 10.31, 2.53], [10.54, 3.91, 9.09], [1.44, 10.9, 9.99], [6.53, 8.66, 4.87], [1.34, 7.77, 4.14], [4.09, 0.74, 1.78], [1.19, 4.95, 2.68], [8.49, 10.37, 0.07], [3.31, 1.87, 10.37], [5.96, 3.32, 5.6], [8.48, 5.17, 6.01], [0.24, 10.54, 7.21], [4.74, 10.21, 6.88], [10.1, 7.69, 11.13], [1.66, 10.42, 2.8], [6.38, 9.87, 9.28], [3.71, 5.86, 9.86], [5.19, 3.64, 8.67], [3.73, 8.78, 10.57], [2.34, 8.47, 6.79], [7.62, 4.46, 10.16], [10.9, 0.46, 1.18], [1.52, 4.25, 10.99], [10.61, 2.74, 3.24], [3.46, 3.05, 3.92]], "Ti": [[8.01, 7.0, 8.63], [11.2, 7.02, 8.72], [10.4, 2.32, 6.32], [2.23, 0.71, 5.73], [5.91, 5.73, 4.05], [8.02, 6.08, 1.42], [8.09, 1.31, 4.46], [9.7, 8.18, 5.8], [4.9, 6.83, 1.23]]}}, "density": {"method": "The volume that VASP's r²SCAN+rVV10 gave after the learned potential's quench.", "known_error": "It was 4% from the measured density (root mean square) in 45 oxide glasses and dense films.", "g_per_cm3": 2.57}, "thermal_conductivity": {"method": "Calculated by the harmonic theory of Allen and Feldman, in r²SCAN+rVV10 without spin, by our plane-wave PAW DFT code. That relaxed the cell's atoms again at its volume, to 0.003 eV/Å, and found its force constants by perturbation theory, at 500 eV and Γ. They were interpolated to 4×4×4 wavevectors, with the long-ranged forces of the Born charges. A mode's diffusivity sums its couplings to the others by the heat flux, and we gave that sum's delta function a Gaussian's standard deviation of 1.4 meV, which is four spacings of the lower half of the modes. The modes have Bose–Einstein statistics, and the structure is frozen at every temperature. Anharmonicity, the long free paths of sound waves, any electrons' heat and a film's interfaces are left out.", "known_error": "It usually reads low, and it failed its check on films. For about 55 bulk oxide glasses at room temperature, it gave a median 0.8 of the measured value, and 0.65 to 1.1 for eight in ten. About a quarter of those were measured as diffusivities, which we multiplied by our own heat capacities. For 19 oxide and nitride films the median was 0.8 too, but that range was 0.5 to 1.6, and it predicted the changes between one laboratory's films no better than assuming none. In–Zn and In–Ga–Zn oxides read 0.45 to 0.75, and no oxide of Hf or Zr could be checked. Other temperatures are nearly unchecked, and the cold values can be much lower still, as Si₃N₄'s was at 100 K.", "at_300_k_w_per_m_k": 0.903, "along_x_y_and_z_at_300_k_w_per_m_k": [0.888, 0.89, 0.932], "by_temperature_w_per_m_k": {"100 K": 0.456, "150 K": 0.631, "200 K": 0.751, "250 K": 0.838, "300 K": 0.903, "400 K": 0.993, "500 K": 1.05, "600 K": 1.09}}, "dielectric_response": {"method": "Perturbation theory in r²SCAN+rVV10 by our DFT code, on a shifted 2×2×2 mesh, with the ions' part from the harmonic modes at Γ. One soft mode can dominate that part in a cell.", "known_error": "These weren't themselves checked against measurements. In 356 oxide cells both constants were a median 2% above those of a method in VASP, whose static constant erred by about 25% against measured oxides. That one was 1.6 to 1.8 times too high for five of nine films with much La or Zr, and only 0.4 to 0.6 of the four highest measured constants, those of Nb₂O₅, SrTa₂O₆, LaLuO₃ and a bismuth borate.", "electronic_dielectric_constant": 2.67, "static_dielectric_constant": 5.48, "mean_born_charges_e": {"O": -1.8, "Si": 3.48, "Ti": 3.93}}, "run_times": ["r²SCAN+rVV10 relaxation, perturbation theory with a field and Allen–Feldman sums in our DFT code (102 atoms): 525 s on 16 vCPUs (AMD EPYC)."]}